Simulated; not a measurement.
{"formula": "Ba2MgZn", "space_group": "P4/mmm", "property": "Bader charges", "method": {"name": "r²SCAN, with Bader's analysis of the density", "program": "our DFT code", "known_error": "In our tests on over 100 crystals, our DFT code's and VASP's mean charges of an element differed by 0.01 e in the median, and by about 0.3 e at most, in perchlorates, where our DFT code's match a calculation with all the electrons."}, "notes": ["A Bader charge is not an oxidation state: in a salt it's usually smaller, and in an alloy it also counts how the atoms share the space.", "Our own script averages the atoms' charges, and gives any maximum of the density on a bond between two like atoms of a non-metal or metalloid to those atoms.", "Electrons between the atoms, as in an electride, count as an atom's unless the density has a maximum there."], "structure": {"cell": {"a": 4.168, "c": 8.661}, "sites": [["Ba", "2g", 0, 0, 0.2744], ["Mg", "1c", 0.5, 0.5, 0], ["Zn", "1d", 0.5, 0.5, 0.5]], "relaxed_in": "r²SCAN", "starting_structure": "a calculated one from the Alexandria database"}, "values": {"mean_charges_e": {"Ba": 0.97, "Mg": -0.78, "Zn": -1.16}, "mean_basin_volumes_Å3": {"Ba": 33.8, "Mg": 44.6, "Zn": 38.4}}, "ground_state": {"method": "r²SCAN", "program": "our DFT code", "energy_above_hull_meV_per_atom": 35, "magnetic_order": "none"}, "run_times": {"this_property": ["Our DFT code, r²SCAN single point with Bader charges (4 atoms, 1,440 k-points): 16 s on 4 vCPUs (AMD EPYC)."]}}